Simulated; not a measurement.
{"formula": "VF2", "space_group": "P4_2/mnm", "property": "electric field gradients and quadrupole couplings", "method": {"name": "r²SCAN+U (U = 1 eV on V)", "program": "dft", "known_error": "In our tests on 74 crystals, none a known magnet or with a U, 83 quadrupole couplings lay typically 10% from the measured ones, but small ones can be far off, and in four salts with nearly degenerate d orbitals Fe's Mössbauer splittings were mostly 1.6 to 3 times too large."}, "notes": ["The gradients are for atoms at rest. Vzz is the tensor's principal value of largest size. A coupling is the size of eQVzz/h, for the isotope's tabulated quadrupole moment Q (Stone, IAEA, INDC(NDS)-0833, 2021).", "The gradients are those of the magnetic state, whose order, uneven filling of the orbitals or slight distortion can give a site a gradient or an asymmetry that the structure's symmetry forbids. Where it makes a site's atoms differ, the largest is given. An NQR line leaves out the hyperfine field of that order, which would split it.", "The remaining notes are on the crystal's structure and ground state.", "In our tests on five chlorides and bromides, the gap in r²SCAN with a U was up to 1.5 eV too narrow. We have tested no fluoride, whose gap may be several eV too narrow.", "r²SCAN+U can choose the wrong magnetic order, or give one to a crystal that really has none."], "caution": "Some of these results are doubtful; see the notes after them.", "structure": {"cell": {"a": 4.825, "c": 3.224}, "sites": [["V", "2a", 0, 0, 0], ["F", "4f", 0.3043, 0.3043, 0]], "relaxed_in": "r²SCAN+U (U = 1 eV on V)", "starting_structure": "a measured one from the Crystallography Open Database"}, "values": {"sites": {"V": {"Vzz_1e21_V_per_m2": 1.17, "asymmetry": 0.84, "Vzz_axis": "at right angles to c", "isotope": "51V", "quadrupole_coupling_size_MHz": 1.47, "highest_NQR_line_MHz": 0.292}, "F": {"Vzz_1e21_V_per_m2": -6.67, "asymmetry": 0.34}}}, "ground_state": {"method": "r²SCAN+U", "program": "dft", "energy_above_hull_meV_per_atom": 0, "magnetic_order": "antiferromagnetic"}, "notes_on_the_results": {"notes": ["By Löwdin's projections, V's d orbitals hold 3.48 electrons, and dxy + dx²−y² − (dxz + dyz)/2 − dz² is −0.06, with z along the axis of Vzz. These counts move charge from anions to cations, so they compare only between sites with like neighbours, and to about 0.03 electron. A positive imbalance makes Vzz more positive, but uneven p orbitals, which aren't counted, often outweigh it.", "Where the asymmetry is near 1, Vzz's sign and axis say little."]}, "run_times": {"this_property": ["r²SCAN+U single point with electric field gradients (12 atoms, 256 k-points, spin-polarised): 14 s on 16 vCPUs (AMD EPYC).", "r²SCAN+U single point (12 atoms, 256 k-points, spin-polarised): 23 s on 16 vCPUs (AMD EPYC).", "Together these used 9.9 vCPU-minutes."]}}